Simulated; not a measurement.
{"formula": "MnMoO4", "space_group": "P2/c", "property": "dielectric response", "method": {"name": "r²SCAN+U (U = 1.7 eV on Mn and 2.7 eV on Mo) finite displacements for the vibrations and the Born charges, by forces and Berry phases, and HSE06 perturbation theory for the electronic permittivity, at 0 K, in its magnetic order", "program": "dft", "known_error": "In our tests of this method on magnetic insulators in which HSE06 gave a value, most of them with a U, the electronic permittivity was typically 5% from the measured one (12 crystals, whose mean errors reached 10%), and the static one typically 7% (15, many measured at room temperature, whose mean errors reached 21%)."}, "notes": ["Perturbation theory here doesn't take r²SCAN with spin, so the electronic permittivity is HSE06's, on the same structure.", "The indices and the reflectance, at normal incidence, hold well below the gap and above the vibrations, and the polarisability is by Clausius and Mossotti's relation. A single permittivity is a mean over directions, and the single index and the reflectance follow from the mean electronic permittivity. The principal indices are listed lowest first, and the birefringence is their spread.", "Tensors have x along a and y in the plane of a and b, and a Born tensor is that of the atom at its site's listed position, with a row for each direction of the field. An element's sites are numbered in the structure's order.", "The listed frequencies are harmonic, at Γ and transverse, with each degenerate set given once. Stability away from Γ wasn't calculated.", "The remaining notes are on the crystal's structure and ground state.", "In our tests on oxides of divalent Mn or Ni, the gap in r²SCAN with a U was mostly too narrow, by up to 1.8 eV.", "r²SCAN+U can choose the wrong magnetic order, or give one to a crystal that really has none."], "values": {"static_permittivity": 16.8, "electronic_permittivity": 5.53, "ionic_permittivity": 11.2, "refractive_index": 2.35, "principal_refractive_indices": [2.226, 2.372, 2.449], "birefringence": 0.223, "reflectance_below_the_gap": 0.162, "electronic_polarisability_Å3_per_formula_unit": 9.85, "static_permittivity_tensor": [[16.1, 0, 0.2], [0, 12.6, 0], [0.2, 0, 21.6]], "electronic_permittivity_tensor": [[5.66, 0, 0.11], [0, 4.95, 0], [0.11, 0, 5.96]], "born_charges_e": [{"site": "Mn", "mean": 2.77, "tensor": [[3.28, 0, -0.09], [0, 2.45, 0], [-0.04, 0, 2.58]]}, {"site": "Mo", "mean": 6.13, "tensor": [[5.25, 0, -0.19], [0, 5.56, 0], [0.31, 0, 7.59]]}, {"site": "O1", "mean": -2.08, "tensor": [[-2.37, -1.21, -0.77], [-1.17, -2.04, -0.61], [-1.05, -0.56, -1.82]]}, {"site": "O2", "mean": -2.37, "tensor": [[-1.89, -0.26, 0.91], [-0.2, -1.96, -0.85], [0.92, -1.0, -3.27]]}], "infrared_active_frequencies_cm-1": [146, 177, 206, 247, 271, 297, 301, 351, 406, 430, 471, 551, 639, 748, 805], "permittivity_that_each_adds": [1.39, 1.02, 1.66, 1.45, 1.67, 0.14, 0.22, 0.34, 0.24, 0.19, 0.3, 1.49, 0.46, 0.62, 0.06], "other_optical_frequencies_cm-1": [99, 145, 167, 179, 194, 222, 261, 293, 319, 329, 373, 392, 491, 522, 643, 679, 756, 831], "highest_polar_longitudinal_frequency_cm-1": 875}, "measured": ["Measured on MnMoO4 (C2/m): highest zone-centre phonon 944 cm⁻¹ (powder, Raman spectroscopy).", "Measured on MnMoO4 (C2/m): refractive index 2.11 (mean index, strongly birefringent).", "Measured on MnMoO4 (C2/m): static permittivity 8.5 (ceramic, microwave frequency).", "Measured on MnMoO4 (C2/m): static permittivity 9.32 (polycrystal, 97% dense, microwave dielectric measurement)."], "structure": {"cell": {"a": 4.803, "b": 5.765, "c": 4.958, "beta": 90.62}, "sites": [["Mn", "2e", 0, 0.1867, 0.25], ["Mo", "2f", 0.5, 0.6864, 0.25], ["O", "4g", 0.248, 0.1242, 0.6015], ["O", "4g", 0.2874, 0.3966, 0.0542]], "relaxed_in": "r²SCAN+U (U = 1.7 eV on Mn and 2.7 eV on Mo)", "starting_structure": "a calculated one from the Materials Project"}, "ground_state": {"method": "r²SCAN+U", "program": "dft", "energy_above_hull_meV_per_atom": 0, "magnetic_order": "antiferromagnetic"}, "notes_on_the_results": {"notes": ["Of the 11.2 that the ions add to the mean permittivity, 1.67 comes from the vibration at 271 cm⁻¹ (kinetic energy 82% O and 12% Mn), 1.66 from that at 206 cm⁻¹ (59% Mn and 36% O) and 1.49 from that at 551 cm⁻¹ (82% O and 18% Mo). The lowest vibration that adds 0.1 or more is at 146 cm⁻¹ (58% O and 36% Mn), and adds 1.39. The polar vibrations' mean frequency, weighted by what each adds and taken over inverse squares, is 236 cm⁻¹.", "The lowest optical vibration's kinetic energy is 66% Mo, 20% Mn and 14% O, and the highest one's 91% O.", "The structure's symmetry forbids piezoelectricity.", "For comparison, the crystal was relaxed again and calculated wholly in PBEsol, with a U of 3.9 eV on Mn and 4.38 eV on Mo. Its volume there is the same. That gives a mean electronic permittivity of 6.31 and a static one of 18.2, with the lowest vibration at 97 cm⁻¹. That relaxation, and any run in PBEsol with phonons or Berry phases, count in this record's times, but not in its values."]}, "run_times": {"this_property": ["r²SCAN+U finite-difference Γ-point phonons with their ground state (24 atoms, 75 k-points, spin-polarised): 2.2 min on one H100 GPU.", "r²SCAN+U single point with Berry-phase polarisation, 10 runs (24 atoms, 90 k-points, spin-polarised): 15 to 22 s each on one H100 GPU, summing to 3.4 min.", "r²SCAN+U single point with Berry-phase polarisation, 9 runs (24 atoms, 90 k-points, spin-polarised): 1.9 to 2.6 min each on 16 vCPUs (AMD EPYC), summing to 20 min.", "HSE06 single point (24 atoms, 18 k-points, spin-polarised): 76 s on 16 vCPUs (Intel Xeon).", "HSE06 DFPT permittivity and Born charges with their ground state (24 atoms, 18 k-points, spin-polarised): 17 min on 32 vCPUs (AMD EPYC).", "PBEsol+U single point, 2 runs (24 atoms, spin-polarised): 14 s (36 k-points) and 28 s (144 k-points) on 4 vCPUs (AMD EPYC).", "PBEsol+U relaxation (24 atoms, 36 k-points, spin-polarised, 5 steps): 34 s on 4 vCPUs (Intel Xeon 6975P-C).", "PBEsol+U single point with band energies, 3 runs (24 atoms, 144 k-points, spin-polarised): from 34 s (bands at 20 k-points) to 76 s (bands at 94 k-points) on 4 vCPUs, summing to 3.0 min.", "PBEsol+U DFPT Γ-point phonons, permittivity and Born charges with their ground state (24 atoms, 75 k-points, 144-point k-mesh for the field's response in a reduced basis, spin-polarised): 3.6 min on one H100 GPU.", "Together these used 15 vCPU-hours and 9.3 min of an H100."]}}